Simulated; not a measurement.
{"series": "A free film of a compound in the phase monoclinic (P2₁/c) with (-101) faces, 8 layers of cations thick, at its crystal's own lattice, with 3 × (HF taken up) on each face of the cell", "what_changes": "the compound", "about": "These values are gathered from the members' own records, and the series may have further members that aren't given here. A pair of members is compared in the methods that have both. The methods disagree on it if two put it in opposite orders, each by more than any stated margin, and it's otherwise too close to tell if one is within that margin. Signs are counted likewise. A percentage is null where the mean size is within the margin. Agreement between methods doesn't show that they're right.", "quantities": [{"quantity": "the mean surface energy of its two faces, against free HF at 0 K, in J/m²", "methods_and_checks": ["Single points, in VASP unless another code is named, on r²SCAN+rVV10 structures that the learned potential PET-MAD searched, at 0 K with static nuclei. One-shot HSE06 is HSE06's energy and levels on r²SCAN+rVV10's orbitals, without self-consistency. It hasn't been checked against measurements. A search with twice the effort, from another seed, found a lower form, by over 0.02 J/m², in 3 of 34 films with an ending or moved ions that keep their phase. The largest gain was 0.09 J/m², or 8% of their mean surface energy. The records give the forms so found, but a film with no such start may have missed as much."], "members": [{"member": "HfO2", "r²SCAN+rVV10": -0.964, "r²SCAN": -1.055, "PBEsol": -0.974, "LDA": -1.219, "one-shot HSE06": -0.92}, {"member": "ZrO2", "r²SCAN+rVV10": -0.957, "r²SCAN": -1.056, "PBEsol": -0.978, "LDA": -1.19, "one-shot HSE06": -0.949}, {"member": "Hf0.5Zr0.5O2", "note": "The bare film that its change counts from lies on another cut of the crystal, so that change includes rearranging the film from one cut to the other.", "r²SCAN+rVV10": -0.971, "r²SCAN": -1.057, "PBEsol": -0.971, "LDA": -1.21, "one-shot HSE06": -0.926}], "agreement": {"margin": 0.02, "all methods": {"on_each_member's_sign": {"agree": 3, "disagree": 0}, "on_each_pair's_order": {"agree": 0, "disagree": 1, "too_close_to_tell": 2}}, "r²SCAN against r²SCAN+rVV10": {"on_each_member's_sign": {"agree": 3, "disagree": 0}, "on_each_pair's_order": {"agree": 0, "disagree": 0, "too_close_to_tell": 3}, "mean_difference": -0.092, "mean_absolute_difference_as_percent_of_the_mean_size": 9.5, "mean_absolute_difference_in_changes_between_members_as_percent_of_their_mean_size": null}, "PBEsol against r²SCAN+rVV10": {"on_each_member's_sign": {"agree": 3, "disagree": 0}, "on_each_pair's_order": {"agree": 0, "disagree": 0, "too_close_to_tell": 3}, "mean_difference": -0.0103, "mean_absolute_difference_as_percent_of_the_mean_size": 1.1, "mean_absolute_difference_in_changes_between_members_as_percent_of_their_mean_size": null}, "LDA against r²SCAN+rVV10": {"on_each_member's_sign": {"agree": 3, "disagree": 0}, "on_each_pair's_order": {"agree": 0, "disagree": 0, "too_close_to_tell": 3}, "mean_difference": -0.242, "mean_absolute_difference_as_percent_of_the_mean_size": 25.1, "mean_absolute_difference_in_changes_between_members_as_percent_of_their_mean_size": null}, "one-shot HSE06 against r²SCAN+rVV10": {"on_each_member's_sign": {"agree": 3, "disagree": 0}, "on_each_pair's_order": {"agree": 0, "disagree": 0, "too_close_to_tell": 3}, "mean_difference": 0.0323, "mean_absolute_difference_as_percent_of_the_mean_size": 3.4, "mean_absolute_difference_in_changes_between_members_as_percent_of_their_mean_size": null}}}, {"quantity": "the film's energy over the compound's usual crystal, against free HF at 0 K, in meV per cation", "methods_and_checks": ["Single points, in VASP unless another code is named, on r²SCAN+rVV10 structures that the learned potential PET-MAD searched, at 0 K with static nuclei. One-shot HSE06 is HSE06's energy and levels on r²SCAN+rVV10's orbitals, without self-consistency. It hasn't been checked against measurements. A search with twice the effort, from another seed, found a lower form, by over 0.02 J/m², in 3 of 34 films with an ending or moved ions that keep their phase. The largest gain was 0.09 J/m², or 8% of their mean surface energy. The records give the forms so found, but a film with no such start may have missed as much."], "members": [{"member": "HfO2", "r²SCAN+rVV10": -260.8, "r²SCAN": -285.4, "PBEsol": -263.5, "LDA": -330.0, "one-shot HSE06": -249.0}, {"member": "ZrO2", "r²SCAN+rVV10": -264.0, "r²SCAN": -291.4, "PBEsol": -269.9, "LDA": -328.5, "one-shot HSE06": -262.0}, {"member": "Hf0.5Zr0.5O2", "note": "The bare film that its change counts from lies on another cut of the crystal, so that change includes rearranging the film from one cut to the other.", "r²SCAN+rVV10": -265.4, "r²SCAN": -289.0, "PBEsol": -265.4, "LDA": -330.7, "one-shot HSE06": -253.0}], "agreement": {"margin": 3.0, "all methods": {"on_each_member's_sign": {"agree": 3, "disagree": 0}, "on_each_pair's_order": {"agree": 0, "disagree": 0, "too_close_to_tell": 3}}, "r²SCAN against r²SCAN+rVV10": {"on_each_member's_sign": {"agree": 3, "disagree": 0}, "on_each_pair's_order": {"agree": 2, "disagree": 0, "too_close_to_tell": 1}, "mean_difference": -25.2, "mean_absolute_difference_as_percent_of_the_mean_size": 9.6, "mean_absolute_difference_in_changes_between_members_as_percent_of_their_mean_size": 82.6}, "PBEsol against r²SCAN+rVV10": {"on_each_member's_sign": {"agree": 3, "disagree": 0}, "on_each_pair's_order": {"agree": 1, "disagree": 0, "too_close_to_tell": 2}, "mean_difference": -2.87, "mean_absolute_difference_as_percent_of_the_mean_size": 1.1, "mean_absolute_difference_in_changes_between_members_as_percent_of_their_mean_size": 128.3}, "LDA against r²SCAN+rVV10": {"on_each_member's_sign": {"agree": 3, "disagree": 0}, "on_each_pair's_order": {"agree": 0, "disagree": 0, "too_close_to_tell": 3}, "mean_difference": -66.3, "mean_absolute_difference_as_percent_of_the_mean_size": 25.2, "mean_absolute_difference_in_changes_between_members_as_percent_of_their_mean_size": 102.2}, "one-shot HSE06 against r²SCAN+rVV10": {"on_each_member's_sign": {"agree": 3, "disagree": 0}, "on_each_pair's_order": {"agree": 2, "disagree": 0, "too_close_to_tell": 1}, "mean_difference": 8.73, "mean_absolute_difference_as_percent_of_the_mean_size": 3.3, "mean_absolute_difference_in_changes_between_members_as_percent_of_their_mean_size": 226.1}}}, {"quantity": "the film's gap, in eV", "methods_and_checks": ["Single points, in VASP unless another code is named, on r²SCAN+rVV10 structures that the learned potential PET-MAD searched, at 0 K with static nuclei. One-shot HSE06 is HSE06's energy and levels on r²SCAN+rVV10's orbitals, without self-consistency. The crystals' ionisation energies in HSE06, one-shot or self-consistent, against 9 from photoemission on oxides and GaN: 7% off on average (our mark is 10%), and 3 are too large in size; the changes between them are 71% off (mark 50%), and 24 of 27 go the right way. This missed our marks. A search with twice the effort, from another seed, found a lower form, by over 0.02 J/m², in 3 of 34 films with an ending or moved ions that keep their phase. The largest gain was 0.09 J/m², or 8% of their mean surface energy. The records give the forms so found, but a film with no such start may have missed as much. With hydrogen on the faces, the levels depend on which of several nearly tied arrangements is lowest. In 33 of our first 94 watered films with several forms, those within 0.1 eV of each other differed by over 0.5 eV in the vacuum's step, and by up to 1.9 eV, or 30% of an ionisation energy. One-shot gaps are wider than self-consistent ones by 10% in TiO2, 32% in CeO2, and within 5% of them in our other compounds that had both."], "members": [{"member": "HfO2", "r²SCAN+rVV10": 4.66, "one-shot HSE06": 5.87}, {"member": "ZrO2", "r²SCAN+rVV10": 4.33, "one-shot HSE06": 5.51}, {"member": "Hf0.5Zr0.5O2", "note": "The bare film that its change counts from lies on another cut of the crystal, so that change includes rearranging the film from one cut to the other.", "r²SCAN+rVV10": 4.36, "one-shot HSE06": 5.55}], "agreement": {"margin": 0.05, "one-shot HSE06 against r²SCAN+rVV10": {"on_each_member's_sign": {"agree": 3, "disagree": 0}, "on_each_pair's_order": {"agree": 2, "disagree": 0, "too_close_to_tell": 1}, "mean_difference": 1.19, "mean_absolute_difference_as_percent_of_the_mean_size": 26.8, "mean_absolute_difference_in_changes_between_members_as_percent_of_their_mean_size": 9.1}}}, {"quantity": "the crystal's ionisation energy through the film's faces, as their mean, in eV", "methods_and_checks": ["Single points, in VASP unless another code is named, on r²SCAN+rVV10 structures that the learned potential PET-MAD searched, at 0 K with static nuclei. One-shot HSE06 is HSE06's energy and levels on r²SCAN+rVV10's orbitals, without self-consistency. The crystals' ionisation energies in HSE06, one-shot or self-consistent, against 9 from photoemission on oxides and GaN: 7% off on average (our mark is 10%), and 3 are too large in size; the changes between them are 71% off (mark 50%), and 24 of 27 go the right way. This missed our marks. A search with twice the effort, from another seed, found a lower form, by over 0.02 J/m², in 3 of 34 films with an ending or moved ions that keep their phase. The largest gain was 0.09 J/m², or 8% of their mean surface energy. The records give the forms so found, but a film with no such start may have missed as much. With hydrogen on the faces, the levels depend on which of several nearly tied arrangements is lowest. In 33 of our first 94 watered films with several forms, those within 0.1 eV of each other differed by over 0.5 eV in the vacuum's step, and by up to 1.9 eV, or 30% of an ionisation energy. One-shot gaps are wider than self-consistent ones by 10% in TiO2, 32% in CeO2, and within 5% of them in our other compounds that had both."], "members": [{"member": "HfO2", "r²SCAN+rVV10": 8.01, "one-shot HSE06": 8.75}, {"member": "ZrO2", "r²SCAN+rVV10": 7.97, "one-shot HSE06": 8.71}, {"member": "Hf0.5Zr0.5O2", "note": "The bare film that its change counts from lies on another cut of the crystal, so that change includes rearranging the film from one cut to the other.", "r²SCAN+rVV10": 8.04, "one-shot HSE06": 8.78}], "agreement": {"margin": 0.05, "one-shot HSE06 against r²SCAN+rVV10": {"on_each_member's_sign": {"agree": 3, "disagree": 0}, "on_each_pair's_order": {"agree": 1, "disagree": 0, "too_close_to_tell": 2}, "mean_difference": 0.74, "mean_absolute_difference_as_percent_of_the_mean_size": 9.2, "mean_absolute_difference_in_changes_between_members_as_percent_of_their_mean_size": null}}}, {"quantity": "the energy of the change from the bare film, against free HF at 0 K, in eV for each (HF taken up)", "methods_and_checks": ["Single points, in VASP unless another code is named, on r²SCAN+rVV10 structures that the learned potential PET-MAD searched, at 0 K with static nuclei. One-shot HSE06 is HSE06's energy and levels on r²SCAN+rVV10's orbitals, without self-consistency. It hasn't been checked against measurements. A search with twice the effort, from another seed, found a lower form, by over 0.02 J/m², in 3 of 34 films with an ending or moved ions that keep their phase. The largest gain was 0.09 J/m², or 8% of their mean surface energy. The records give the forms so found, but a film with no such start may have missed as much."], "members": [{"member": "HfO2", "r²SCAN+rVV10": -2.031, "r²SCAN": -1.927, "PBEsol": -1.782, "LDA": -2.117, "one-shot HSE06": -1.727}, {"member": "ZrO2", "r²SCAN+rVV10": -1.922, "r²SCAN": -1.856, "PBEsol": -1.707, "LDA": -1.992, "one-shot HSE06": -1.705}, {"member": "Hf0.5Zr0.5O2", "note": "The bare film that its change counts from lies on another cut of the crystal, so that change includes rearranging the film from one cut to the other.", "r²SCAN+rVV10": -1.966, "r²SCAN": -1.884, "PBEsol": -1.73, "LDA": -2.032, "one-shot HSE06": -1.706}], "agreement": {"margin": 0.03, "all methods": {"on_each_member's_sign": {"agree": 3, "disagree": 0}, "on_each_pair's_order": {"agree": 0, "disagree": 0, "too_close_to_tell": 3}}, "r²SCAN against r²SCAN+rVV10": {"on_each_member's_sign": {"agree": 3, "disagree": 0}, "on_each_pair's_order": {"agree": 2, "disagree": 0, "too_close_to_tell": 1}, "mean_difference": 0.084, "mean_absolute_difference_as_percent_of_the_mean_size": 4.3, "mean_absolute_difference_in_changes_between_members_as_percent_of_their_mean_size": 34.9}, "PBEsol against r²SCAN+rVV10": {"on_each_member's_sign": {"agree": 3, "disagree": 0}, "on_each_pair's_order": {"agree": 2, "disagree": 0, "too_close_to_tell": 1}, "mean_difference": 0.233, "mean_absolute_difference_as_percent_of_the_mean_size": 11.8, "mean_absolute_difference_in_changes_between_members_as_percent_of_their_mean_size": 31.2}, "LDA against r²SCAN+rVV10": {"on_each_member's_sign": {"agree": 3, "disagree": 0}, "on_each_pair's_order": {"agree": 3, "disagree": 0}, "mean_difference": -0.074, "mean_absolute_difference_as_percent_of_the_mean_size": 3.8, "mean_absolute_difference_in_changes_between_members_as_percent_of_their_mean_size": 18.3}, "one-shot HSE06 against r²SCAN+rVV10": {"on_each_member's_sign": {"agree": 3, "disagree": 0}, "on_each_pair's_order": {"agree": 0, "disagree": 0, "too_close_to_tell": 3}, "mean_difference": 0.26, "mean_absolute_difference_as_percent_of_the_mean_size": 13.2, "mean_absolute_difference_in_changes_between_members_as_percent_of_their_mean_size": 79.8}}}, {"quantity": "the mean surface stress, in N/m", "methods_and_checks": ["Single points, in VASP unless another code is named, on r²SCAN+rVV10 structures that the learned potential PET-MAD searched, at 0 K with static nuclei. One-shot HSE06 is HSE06's energy and levels on r²SCAN+rVV10's orbitals, without self-consistency. It hasn't been checked against measurements. A search with twice the effort, from another seed, found a lower form, by over 0.02 J/m², in 3 of 34 films with an ending or moved ions that keep their phase. The largest gain was 0.09 J/m², or 8% of their mean surface energy. The records give the forms so found, but a film with no such start may have missed as much."], "members": [{"member": "HfO2", "r²SCAN+rVV10": 0.72}, {"member": "ZrO2", "r²SCAN+rVV10": 0.37}, {"member": "Hf0.5Zr0.5O2", "note": "The bare film that its change counts from lies on another cut of the crystal, so that change includes rearranging the film from one cut to the other.", "r²SCAN+rVV10": 0.76}]}]}